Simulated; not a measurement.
{"formula": "HfS", "space_group": "P6_3/mmc", "property": "Bader charges", "method": {"name": "r²SCAN, with Bader's analysis of the density", "program": "our DFT code", "known_error": "In our tests on over 100 crystals, our DFT code's and VASP's mean charges of an element differed by 0.01 e in the median, and by about 0.3 e at most, in perchlorates, where our DFT code's match a calculation with all the electrons."}, "notes": ["A Bader charge is not an oxidation state: in a salt it's usually smaller, and in an alloy it also counts how the atoms share the space.", "Our own script averages the atoms' charges, and gives any maximum of the density on a bond between two like atoms of a non-metal or metalloid to those atoms.", "Electrons between the atoms, as in an electride, count as an atom's unless the density has a maximum there.", "The values leave out spin–orbit coupling."], "structure": {"cell": {"a": 3.331, "c": 7.056}, "sites": [["Hf", "2a", 0, 0, 0], ["S", "2c", "1/3", "2/3", 0.25]], "relaxed_in": "r²SCAN", "starting_structure": "a guess, made by putting other elements into a known structure and scaling its cell"}, "values": {"mean_charges_e": {"Hf": 1.54, "S": -1.54}, "mean_basin_volumes_Å3": {"Hf": 14.1, "S": 19.8}}, "ground_state": {"method": "r²SCAN", "program": "our DFT code", "energy_above_hull_meV_per_atom": 144, "magnetic_order": "none"}, "notes_on_the_results": {"notes": ["The remaining notes are on the crystal's structure and ground state.", "The crystal's relaxation began in space group Pnma with 8 atoms in the primitive cell, and ended within 0.03 Å of the higher symmetry of space group P6_3/mmc.", "The crystal lies 144 meV per atom above another structure of this formula, one from the Materials Project in space group P-6m2."]}, "run_times": {"this_property": ["Our DFT code, r²SCAN single point with Bader charges (4 atoms, 4,000 k-points): 14 s on 4 vCPUs (AMD EPYC)."]}}